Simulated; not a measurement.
{"formula": "PrMnSi2", "space_group": "Cmcm", "property": "orbital make-up of the electronic states", "method": {"name": "r²SCAN, with Löwdin's projections of the states", "program": "our DFT code", "known_error": "In our tests on 61 crystals, our DFT code and VASP agreed within 0.05 eV on a centre and 1 point on a share nine times in ten, but another choice of orbitals often changes a share by 10 to 60% of itself, and typically moves a centre by 0.1 eV, or by 0.3 for an early metal's d and 0.7 for a metal's p."}, "notes": ["Our DFT code projects the states on free atoms' orbitals, made orthogonal by Löwdin's method, and our own script averages over energy, so counts and shares are approximate.", "A shell's centre is the mean energy of the middle 80% of its filled states, over all its element's atoms, and its marks are the means around their 10% and 90% points. Its count includes its share of the bonds, so a formally empty shell has one too.", "Energies are from the Fermi level, and states are counted down to −12 eV, or −17 for Pr 5d and Si 3p. A shell may have gaps between its marks, so its centre is a mean and needn't be a level. Weight in a distant band can pull a mark far out, and the centre too.", "Densities of states are of both spins, and are converged to about 5%, except beside narrow peaks and in dips. Those at the Fermi level are averaged over about 0.1 eV, so beside a steep edge they take in its tail.", "The rest of the states lies in shells that aren't named, such as most elements' outer s, or in no orbital, as between the atoms. Most metals' empty p shells aren't projected on, so their neighbours' counts and shares take in part of that weight.", "The d shell of Pr is wide enough to take in part of the neighbours' states, so its weight in the filled states and at the Fermi level can be too high.", "The remaining notes are on the crystal's structure and ground state.", "Pr is calculated as trivalent, with its 4f electrons held in the core, so their moment and levels are left out. Its PAW file is pslibrary's, regenerated with an added f projector that was set by agreement with VASP.", "r²SCAN can give a metal moments that are too large, or that the real one lacks, and can choose the wrong order."], "caution": "The crystal's structure or ground state is in some doubt; see the notes after the results.", "values": {"filled_shells": {"Pr 5d": {"electrons_per_atom": 2.4, "centre_eV": -2.62, "lower_mark_eV": -7.8, "upper_mark_eV": -0.5}, "Mn 3d": {"electrons_per_atom": 5.7, "centre_eV": -2.73, "lower_mark_eV": -4.2, "upper_mark_eV": -0.8}, "Si 3p": {"electrons_per_atom": 3.0, "centre_eV": -3.49, "lower_mark_eV": -7.0, "upper_mark_eV": -1.3}}, "states_at_the_fermi_level_per_eV_per_atom": 0.32, "mean_states_per_eV_per_atom_in_ranges_from_the_fermi_level": {"−1.5 to 0 eV": 0.46, "−0.3 to 0 eV": 0.43, "0 to 0.3 eV": 0.31, "0 to 1.5 eV": 0.55}, "shares_at_the_fermi_level_percent": {"Mn 3d": 40, "Pr 5d": 25, "Si 3p": 20, "the rest": 16}, "states_at_the_fermi_level_per_eV_per_atom_of_its_element": {"Pr 5d": 0.31, "Mn 3d": 0.5, "Si 3p": 0.12}}, "structure": {"cell": {"a": 4.197, "b": 17.581, "c": 4.095}, "sites": [["Pr", "4c", 0, 0.1001, 0.25], ["Mn", "4c", 0, 0.7507, 0.25], ["Si", "4c", 0, 0.3271, 0.25], ["Si", "4c", 0, 0.4654, 0.25]], "relaxed_in": "r²SCAN", "starting_structure": "a calculated one from the Materials Project"}, "ground_state": {"method": "r²SCAN", "program": "our DFT code", "energy_above_hull_meV_per_atom": 0, "magnetic_order_without_4f_moments": "antiferromagnetic"}, "notes_on_the_results": {"notes": ["Within 1.5 eV of the Fermi level the density of states, per eV and atom and averaged over about 0.1 eV, is highest (0.73) at the upper end of that range. Within 1.5 eV of the Fermi level it is lowest (0.28) at +0.10 eV.", "The remaining notes are on the crystal's structure and ground state.", "Learned potentials relaxed some other structures of this formula and put them higher, and DFT didn't calculate them, so one may still be lower.", "In its magnetic order, a distortion shifts atoms by up to 0.04 Å, which is averaged out in the structure that is given."]}, "run_times": {"this_property": ["Our DFT code, r²SCAN single point with density of states (16 atoms, 180 k-points, 1,024-point k-mesh for the density of states, spin-polarised): 83 s on 16 vCPUs (AMD EPYC)."]}}